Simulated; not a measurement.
{"formula": "RbMgPuSe3", "space_group": "Cmcm", "property": "effective masses", "method": {"name": "r²SCAN+rVV10 without spin–orbit coupling or phonons, as the bare bands' conductivity masses, averaged over each edge's carriers at 300 K", "program": "The DFT code and BoltzTraP2 26.3.1"}, "notes": ["A carrier's mass is the harmonic mean over directions.", "The distance to the next band is the least at one k-point, among the states within 0.1 eV of the edge.", "The masses are averaged over magnetic domains.", "The moments are held in their order, which a real crystal may have lost at 300 K. Another order, even of nearly the same energy, can halve or double a heavy mass.", "Values are capped at 50 mₑ. A heavier mass is only rough, and the interpolation's noise can make it far too light.", "In reality an actinide's 5f bands are much changed by spin–orbit coupling and by correlation, which are left out, so the figures for any edge that is made of them are only a rough guide.", "The remaining notes are on the crystal's structure and ground state.", "A partly filled 5f shell has several states in r²SCAN, and a calculation can end in one that is up to 0.1 eV per atom above the lowest, with another gap and another ranking of the magnetic orders.", "r²SCAN puts the filled 5f levels of plutonium too high and the empty ones too low, so the real gap may be much wider than r²SCAN's.", "With spin–orbit coupling a gap in r²SCAN+rVV10 is usually too narrow, so it needn't be nearer the real one than the gap without.", "r²SCAN+rVV10 can choose the wrong magnetic order, or give one to a crystal that really has none."], "caution": "Some of these results are doubtful; see the notes after them.", "structure": {"cell": {"a": 4.345, "b": 14.863, "c": 11.292}, "sites": [["Rb", "4c", 0, 0.2567, 0.25], ["Mg", "4c", 0, 0.5357, 0.25], ["Pu", "4a", 0, 0, 0], ["Se", "4c", 0, 0.9387, 0.25], ["Se", "8f", 0, 0.3751, 0.5594]], "relaxed_in": "r²SCAN+rVV10", "starting_structure": "a calculated one from the Alexandria database"}, "values": {"electron_mass_mₑ": "over 50", "electron_masses_by_direction_mₑ": {"along c": "over 50", "along a": "over 50", "along b": "over 50"}, "electron_density_of_states_mass_mₑ": 15, "effective_density_of_conduction_states_at_300_K_per_cm3": 1.4e+21, "distance_to_the_next_conduction_band_of_its_spin_eV": 0.1, "hole_mass_mₑ": "over 50", "hole_masses_by_direction_mₑ": {"along a": 25, "along b": "over 50", "along c": "over 50"}, "hole_density_of_states_mass_mₑ": 27, "effective_density_of_valence_states_at_300_K_per_cm3": 3.5e+21, "distance_to_the_next_valence_band_of_its_spin_eV": 0.0}, "ground_state": {"method": "r²SCAN+rVV10", "program": "dft", "energy_above_hull_meV_per_atom": 36, "magnetic_order": "antiferromagnetic"}, "notes_on_the_results": {"notes": ["Electrons: 50 mₑ along c, 130 along a and 810 along b, with a harmonic mean of 100. Their density-of-states mass, with all bands and valleys, is 14.7 mₑ. At the edge's own wavevector, the next band of its spin lies 0.16 eV higher. Among the states within 0.1 eV of the edge, that vertical distance falls to about 0.10 eV.", "Holes: 25.1 mₑ along a, 150 along b and 170 along c, with a harmonic mean of 58. Their density-of-states mass, with all bands and valleys, is 27.1 mₑ. At the edge's own wavevector, the next band of its spin lies 0.01 eV lower. Among the states within 0.1 eV of the edge, that vertical distance falls to zero.", "The gap of these bands, 1.01 eV, is well under HSE06's, 2.73, so their edges may be other states than the real ones, or have other shapes.", "The magnetic cell is twice as large as the crystal's primitive cell. That folds the bands, so the next band can be the same one, brought from another wavevector.", "The remaining notes are on the crystal's structure and ground state.", "The ground state's moments on plutonium are the spins alone, without the orbital moments that spin–orbit coupling brings. The real moments on plutonium, and their order, may be quite different, or they may vanish.", "The ground state's band edges weren't searched for again with spin–orbit coupling, so its gap with that may be too wide."], "on_the_method": {"known_error": "We have no test on magnets or on bands as narrow as its electrons' and holes', whose masses depend strongly on the functional, and whose real carriers often hop as small polarons."}}, "run_times": {"this_property": ["r²SCAN+rVV10 single point with band energies, 4 runs (24 atoms, 96 k-points, spin-polarised): from 8.6 min (bands at 31 k-points) to 26 min (bands at 320 k-points) on 16 vCPUs (Intel Xeon), summing to 78 min.", "BoltzTraP2, band interpolation and Boltzmann transport (24 atoms, 20 bands, 96 irreducible k-points): 5 s on 4 vCPUs (Intel Xeon).", "Together these used 21 vCPU-hours."]}}